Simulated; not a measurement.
{"formula": "BaBiO3", "space_group": "Pm-3m", "property": "pair of antisites", "of": {"defect": "Ba and Bi on each other's sites", "charge": 0}, "method": {"name": "r²SCAN supercell, relaxed in a fixed cell", "program": "dft", "known_error": "It wasn't checked against measurement; in our tests larger cells changed it by up to 0.52 eV, and may change it by more where the two atoms aren't neighbours or leave their sites."}, "notes": ["The values leave out spin–orbit coupling."], "caution": "The crystal's structure or ground state is in some doubt; see the notes after the results.", "values": {"energy_to_exchange_two_nearby_atoms_eV": null}, "structure": {"cell": {"a": 4.369}, "sites": [["Ba", "1a", 0, 0, 0], ["Bi", "1b", 0.5, 0.5, 0.5], ["O", "3c", 0, 0.5, 0.5]], "relaxed_in": "r²SCAN", "starting_structure": "a calculated one from the Materials Project"}, "ground_state": {"method": "r²SCAN", "program": "dft", "energy_above_hull_meV_per_atom": 27, "magnetic_order": "none"}, "notes_on_the_results": {"notes": ["Its energy isn't settled. The crystal itself has a lower form, into which the defect lets it relax. With both atoms back on their own sites, the supercell of 50 atoms relaxes to 5 meV per atom under the crystal, or 0.23 eV in all. There O has moved furthest, by 0.54 Å, and to within 0.1 Å the space group is P1. In a metal, so small a gain may come from the sampling of k-points. In a supercell of 50 atoms that repeats every 9.8 Å, the calculation gave 1.39 eV for the exchange of Ba–Bi (3.78 Å). The swap is set against the supercell relaxed without it, which lies 0.23 eV under the undistorted crystal. A lone swap's energy in this crystal may be very different, so nothing here counts as a value. A learned potential (PET-OMat) finds the crystal itself ready to distort, as DFT does, so DFT started from the undistorted crystal. Other minima weren't looked for, and one may be lower.", "The remaining notes are on the crystal's structure and ground state.", "The crystal lies 27 meV per atom above another structure of this formula, a measured one (COD 2100570) in space group C2/m.", "By the formula's charges, its Bi has a partly filled s shell, so in the real crystal those ions may split into two valences and open a gap. In our tests BaBiO₃, SrBiO₃ and BiO₂ were metals with one Bi site, but had gaps in lower forms with two."]}, "run_times": {"this_property": ["The learned potential PET-OMat, relaxations of a supercell with an antisite pair (50 atoms, 1 defect position): 29 s on 16 vCPUs (Intel Xeon).", "r²SCAN relaxation in a fixed cell, 2 runs (50 atoms, 3×3×3 k-mesh): 71 s (8 steps) and 1.8 min (13 steps) on 16 vCPUs (AMD EPYC).", "r²SCAN single point, 2 runs (5 atoms): 7 s (270 k-points) and 32 s (1,800 k-points) on 4 vCPUs (AMD EPYC).", "r²SCAN single point, 2 runs (50 atoms, 180 k-points): 2.8 to 3.9 min each on 16 vCPUs.", "Together these used 2.8 vCPU-hours.", "Its runs, timed or not, include those on the perfect crystal."]}}